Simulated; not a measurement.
{"formula": "Li3CeSb2", "space_group": "P-3m1", "property": "Mössbauer parameters", "of": {"nucleus": "121Sb"}, "method": {"name": "r²SCAN", "program": "dft", "known_error": "In our tests its isomer shifts missed 16 measured ones by 0.5 mm/s on average, and its quadrupole couplings missed 83 measured ones of various elements, three of them Sb's, by 10% in the median."}, "notes": ["The parameters are for atoms at rest. Velocities are for the γ ray of 37.13 keV. The coupling is eQVzz, for the ground level's tabulated quadrupole moment Q of −543 mb (Stone, IAEA, INDC(NDS)-0833, 2021).", "The hyperfine field rests on the calculated magnetic order, leaves out its orbital and dipolar parts, and isn't given as a value. At Sb in Pd₂MnSb it was 15% too large (Phys. Rev. C 13, OSTI 7362589).", "The isomer shift is against InSb, from the density at the nucleus by a straight line that is fitted to the measured shifts of 16 sites. In our tests that line put InSb itself at +0.47 mm/s, and not at zero. How well it ranks similar crystals hasn't been tested.", "Spin–orbit coupling is left out, which can move the gradients at and beside Ce and Sb. In our tests it moved some heavy elements' by next to nothing, and Bi's in Bi₂Se₃ by over half.", "The gradients are those of the magnetic state, whose order, uneven filling of the orbitals or slight distortion can give a site a gradient or an asymmetry that the structure's symmetry forbids.", "The remaining notes are on the crystal's structure and ground state.", "r²SCAN leaves the 4f electron of trivalent Ce at the Fermi level, which can make an insulator a metal. A partly filled 4f shell has several states in r²SCAN, and a calculation can end in one that is up to 0.1 eV per atom above the lowest.", "In our tests on intermetallic compounds and pnictides of trivalent Ce, HSE06 narrowed the gap in over a third, and widened it in most others. So the gap in r²SCAN can be too wide as well as too narrow.", "r²SCAN can choose the wrong magnetic order, or give one to a crystal that really has none."], "values": {"sites": {"Sb": {"isomer_shift_mm_per_s": 1.5, "quadrupole_coupling_mm_per_s": -0.72, "Vzz_1e21_V_per_m2": 1.64, "asymmetry": 0.02, "Vzz_axis": "along c (towards a neighbouring Li)", "contact_hyperfine_field_T": null}}}, "structure": {"cell": {"a": 4.619, "c": 7.419}, "sites": [["Li", "1a", 0, 0, 0], ["Li", "2d", "1/3", "2/3", 0.1426], ["Ce", "1b", 0, 0, 0.5], ["Sb", "2d", "1/3", "2/3", 0.7562]], "relaxed_in": "r²SCAN", "starting_structure": "a calculated one from the Materials Project"}, "ground_state": {"method": "r²SCAN", "program": "dft", "energy_above_hull_meV_per_atom": 0, "magnetic_order": "antiferromagnetic"}, "notes_on_the_results": {"notes": ["At Sb the calculation gives a contact hyperfine field of size 1.0 T.", "By Löwdin's projections, Sb's valence shell holds 1.59 s and 4.40 p electrons, of which the p orbital along the axis of Vzz holds 1.46 electrons, and the two across it 1.47 each on average. These counts move charge from anions to cations, so they compare only between sites with like neighbours, and to about 0.03 electron. In our tests an imbalance of under 0.2 electron followed the gradient poorly. In a few test crystals an s electron was worth about −19 mm/s of shift, and a p electron +1."]}, "run_times": {"this_property": ["r²SCAN single point with electric field gradients (12 atoms, 160 k-points, spin-polarised): 31 s on 16 vCPUs (AMD EPYC).", "r²SCAN single point (12 atoms, 160 k-points, spin-polarised): 31 s on 16 vCPUs (AMD EPYC).", "Together these used 17 vCPU-minutes."]}}